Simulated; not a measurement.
{"series": "Loss of a proton from Ge(IV) with n × glycinate, at a net charge of 0", "what_changes": "the number of ligands, n", "about": "These values are gathered from the members' own records, and the series may have further members that aren't given here. A pair of members is compared in the methods that have both. The methods disagree on it if two put it in opposite orders, each by more than any stated margin, and it's otherwise too close to tell if one is within that margin. Signs are counted likewise. A percentage is null where the mean size is within the margin. Agreement between methods doesn't show that they're right.", "quantities": [{"quantity": "pKa, with 12 outer waters", "methods_and_checks": ["Single points in def2-TZVPD and SMD water, with any CCSD(T) in a local approximation (DLPNO) and near its basis limit, on B3LYP-D4's structures and vibrations of the lowest forms that a learned potential proposed, at 25 °C. Any CCSD(T) has ωB97M-V's outer waters. All methods share their arrangements, which scatter by about 6 kJ/mol a solute, so small differences between members may be chance. Against 183 pKa values of complexes and oxoacids that were measured, or follow from measured constants, ωB97M-V's values with 12 outer waters were 1.6 powers of ten off on average (26% of their mean size), with a mean error of −0.3. The other methods' average misses were: PBE0-D3(BJ) 2.2, r²SCAN-D4 2.6, CCSD(T) 2.1 (on 81). Between like-charged cases that differ only in the ion or the ligand, the 1548 changes were off by 55% of their measured mean size, and 90% of the 1221 of a power of ten or more had the right sign. Within one oxidation state, the 563 changes were off by 80% of their measured mean size, and 85% of the 362 of a power of ten or more had the right sign. The check of ωB97M-V, whose marks were 2 powers of ten, 50% and 85%, was missed. "], "members": [{"member": "n = 1", "note": "[Ge(C₂H₄NO₂)(OH)₃(H₂O)] ⇌ [Ge(C₂H₄NO₂)(OH)₄]⁻ + H⁺.", "ωB97M-V": 4.0, "PBE0-D3(BJ)": 3.5, "r²SCAN-D4": 2.4, "CCSD(T)": 5.2}, {"member": "n = 2", "note": "[Ge(C₂H₄NO₂)₂(OH)₂] + H₂O ⇌ [Ge(C₂H₄NO₂)₂(OH)₃]⁻ + H⁺.", "ωB97M-V": 10.4, "PBE0-D3(BJ)": 10.2, "r²SCAN-D4": 9.8, "CCSD(T)": 11.6}], "agreement": {"margin": 0.5, "all methods": {"on_each_member's_sign": {"agree": 2, "disagree": 0}, "on_each_pair's_order": {"agree": 1, "disagree": 0}}, "PBE0-D3(BJ) against ωB97M-V": {"on_each_member's_sign": {"agree": 2, "disagree": 0}, "on_each_pair's_order": {"agree": 1, "disagree": 0}, "mean_difference": -0.35, "mean_absolute_difference_as_percent_of_the_mean_size": 4.9, "mean_absolute_difference_in_changes_between_members_as_percent_of_their_mean_size": 4.7}, "r²SCAN-D4 against ωB97M-V": {"on_each_member's_sign": {"agree": 2, "disagree": 0}, "on_each_pair's_order": {"agree": 1, "disagree": 0}, "mean_difference": -1.1, "mean_absolute_difference_as_percent_of_the_mean_size": 15.3, "mean_absolute_difference_in_changes_between_members_as_percent_of_their_mean_size": 15.6}, "CCSD(T) against ωB97M-V": {"on_each_member's_sign": {"agree": 2, "disagree": 0}, "on_each_pair's_order": {"agree": 1, "disagree": 0}, "mean_difference": 1.2, "mean_absolute_difference_as_percent_of_the_mean_size": 16.7, "mean_absolute_difference_in_changes_between_members_as_percent_of_their_mean_size": 0.0}}}, {"quantity": "pKa, with no outer waters", "methods_and_checks": ["Single points in def2-TZVPD and SMD water, with any CCSD(T) in a local approximation (DLPNO) and near its basis limit, on B3LYP-D4's structures and vibrations of the lowest forms that a learned potential proposed, at 25 °C. Each species' form was chosen by ωB97M-V, allowing for outer waters, and so needn't be its lowest without them, or in another method. Against 184 pKa values of complexes and oxoacids that were measured, or follow from measured constants, ωB97M-V's values with no outer waters were 3.7 powers of ten off on average (61% of their mean size), with a mean error of −1.6. The other methods' average misses were: PBE0-D3(BJ) 3.7, r²SCAN-D4 3.6, LC-ωPBE-D3(BJ) 3.8, CCSD(T) 4.3 (on 98). Between like-charged cases that differ only in the ion or the ligand, the 1583 changes were off by 91% of their measured mean size, and 87% of the 1256 of a power of ten or more had the right sign. Within one oxidation state, the 564 changes were off by 118% of their measured mean size, and 85% of the 363 of a power of ten or more had the right sign. The check of ωB97M-V, whose marks were 2 powers of ten, 50% and 85%, was missed. "], "members": [{"member": "n = 1", "note": "[Ge(C₂H₄NO₂)(OH)₃(H₂O)] ⇌ [Ge(C₂H₄NO₂)(OH)₄]⁻ + H⁺.", "ωB97M-V": 3.9, "PBE0-D3(BJ)": 6.7, "r²SCAN-D4": 5.3, "LC-ωPBE-D3(BJ)": 6.6, "CCSD(T)": 6.7}, {"member": "n = 2", "note": "[Ge(C₂H₄NO₂)₂(OH)₂] + H₂O ⇌ [Ge(C₂H₄NO₂)₂(OH)₃]⁻ + H⁺.", "ωB97M-V": 11.7, "PBE0-D3(BJ)": 14.5, "r²SCAN-D4": 12.8, "LC-ωPBE-D3(BJ)": 15.3, "CCSD(T)": 14.6}], "agreement": {"margin": 0.5, "all methods": {"on_each_member's_sign": {"agree": 2, "disagree": 0}, "on_each_pair's_order": {"agree": 1, "disagree": 0}}, "PBE0-D3(BJ) against ωB97M-V": {"on_each_member's_sign": {"agree": 2, "disagree": 0}, "on_each_pair's_order": {"agree": 1, "disagree": 0}, "mean_difference": 2.8, "mean_absolute_difference_as_percent_of_the_mean_size": 35.9, "mean_absolute_difference_in_changes_between_members_as_percent_of_their_mean_size": 0.0}, "r²SCAN-D4 against ωB97M-V": {"on_each_member's_sign": {"agree": 2, "disagree": 0}, "on_each_pair's_order": {"agree": 1, "disagree": 0}, "mean_difference": 1.25, "mean_absolute_difference_as_percent_of_the_mean_size": 16.0, "mean_absolute_difference_in_changes_between_members_as_percent_of_their_mean_size": 3.8}, "LC-ωPBE-D3(BJ) against ωB97M-V": {"on_each_member's_sign": {"agree": 2, "disagree": 0}, "on_each_pair's_order": {"agree": 1, "disagree": 0}, "mean_difference": 3.15, "mean_absolute_difference_as_percent_of_the_mean_size": 40.4, "mean_absolute_difference_in_changes_between_members_as_percent_of_their_mean_size": 11.5}, "CCSD(T) against ωB97M-V": {"on_each_member's_sign": {"agree": 2, "disagree": 0}, "on_each_pair's_order": {"agree": 1, "disagree": 0}, "mean_difference": 2.85, "mean_absolute_difference_as_percent_of_the_mean_size": 36.5, "mean_absolute_difference_in_changes_between_members_as_percent_of_their_mean_size": 1.3}}}]}